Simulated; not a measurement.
{"formula": "Sc2RhSi3", "space_group": "Cm", "property": "electric field gradients and quadrupole couplings", "method": {"name": "r²SCAN", "program": "dft", "known_error": "In our tests on 74 crystals, 83 quadrupole couplings of various elements lay typically 10% from the measured ones, and within 25% four times in five, though small ones can be far off."}, "notes": ["The gradients are for atoms at rest. Vzz is the tensor's principal value of largest size. A coupling is the size of eQVzz/h, for the isotope's tabulated quadrupole moment Q (Stone, IAEA, INDC(NDS)-0833, 2021). A site's number counts its element's sites in the structure's order."], "caution": "Some of these results are doubtful; see the notes after them.", "values": {"sites": {"Sc1": {"Vzz_1e21_V_per_m2": -1.82, "asymmetry": 0.19, "Vzz_axis": "towards a neighbouring Si", "isotope": "45Sc", "quadrupole_coupling_size_MHz": 9.66, "highest_NQR_line_MHz": 2.06}, "Sc2": {"Vzz_1e21_V_per_m2": -2.9, "asymmetry": 0.82, "Vzz_axis": "towards a neighbouring Rh", "isotope": "45Sc", "quadrupole_coupling_size_MHz": 15.4, "highest_NQR_line_MHz": 3.07}, "Rh": {"Vzz_1e21_V_per_m2": 3.66, "asymmetry": 0.96}, "Si1": {"Vzz_1e21_V_per_m2": -2.47, "asymmetry": 0.38}, "Si2": {"Vzz_1e21_V_per_m2": -2.17, "asymmetry": 0.67}, "Si3": {"Vzz_1e21_V_per_m2": -5.0, "asymmetry": 0.99}}}, "structure": {"cell": {"a": 9.611, "b": 4.107, "c": 6.472, "beta": 130.96}, "sites": [["Sc", "2a", 0, 0, 0], ["Sc", "2a", 0.1059, 0, 0.6018], ["Rh", "2a", 0.3812, 0, 0.5634], ["Si", "2a", 0.3849, 0, 0.189], ["Si", "2a", 0.6923, 0, 0.9664], ["Si", "2a", 0.7168, 0, 0.4005]], "relaxed_in": "r²SCAN", "starting_structure": "a calculated one from the Alexandria database"}, "ground_state": {"method": "r²SCAN", "program": "dft", "energy_above_hull_meV_per_atom": 95, "magnetic_order": "none"}, "notes_on_the_results": {"notes": ["At Rh, Si1, Si2 and Si3, a coarser mesh of k-points may change the gradient by up to a quarter, or by 0.04 × 10²¹ V/m² where it is small.", "Where the asymmetry is near 1, Vzz's sign and axis say little.", "The remaining notes are on the crystal's structure and ground state.", "Another structure of this formula, one built by analogy in space group P6_3/mmc, lies 52 meV per atom below the crystal."]}, "run_times": {"this_property": ["r²SCAN single point with electric field gradients, 2 runs (6 atoms): 30 s (2,160 k-points) and 53 s (4,400 k-points) on 16 vCPUs (Intel Xeon)."]}}